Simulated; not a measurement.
{"formula": "K2Pb3Br8", "space_group": "C2/m", "property": "Bader charges", "method": {"name": "r²SCAN+rVV10, with Bader's analysis of the density", "program": "our DFT code", "known_error": "In our tests on over 100 crystals, our DFT code's and VASP's mean charges of an element differed by 0.01 e in the median, and by about 0.3 e at most, in perchlorates, where our DFT code's match a calculation with all the electrons."}, "notes": ["A Bader charge is not an oxidation state: in a salt it's usually smaller, and in an alloy it also counts how the atoms share the space.", "Our own script averages the atoms' charges, and gives any maximum of the density on a bond between two like atoms of a non-metal or metalloid to those atoms.", "The values leave out spin–orbit coupling.", "The remaining notes are on the crystal's structure and ground state.", "Without spin–orbit coupling, the gap in r²SCAN+rVV10 of a halide of Tl or Pb is typically about 10% too narrow.", "With spin–orbit coupling a gap in r²SCAN+rVV10 is usually too narrow, so it needn't be nearer the real one than the gap without."], "values": {"mean_charges_e": {"K": 0.86, "Pb": 1.2, "Br": -0.66}, "mean_basin_volumes_Å3": {"K": 22.3, "Pb": 25.3, "Br": 42.8}}, "structure": {"cell": {"a": 16.029, "b": 8.781, "c": 7.53, "beta": 108.56}, "sites": [["K", "4i", 0.2636, 0, 0.8378], ["Pb", "2a", 0, 0, 0], ["Pb", "4h", 0, 0.2603, 0.5], ["Br", "4i", 0.1145, 0, 0.4097], ["Br", "4i", 0.3818, 0, 0.557], ["Br", "8j", 0.115, 0.2363, 0.904]], "relaxed_in": "r²SCAN+rVV10", "starting_structure": "a calculated one from the Open Quantum Materials Database"}, "ground_state": {"method": "r²SCAN+rVV10", "program": "our DFT code", "energy_above_hull_meV_per_atom": 51, "magnetic_order": "none"}, "notes_on_the_results": {"notes": ["The basins leave out 8% of the cell, where the density is under 0.001 electrons per bohr³."]}, "run_times": {"this_property": ["Our DFT code, r²SCAN+rVV10 single point with Bader charges (13 atoms, 84 k-points): 8 s on 16 vCPUs (AMD EPYC)."]}}